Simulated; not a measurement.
{"formula": "Y2FePtC", "space_group": "P4/mmm", "property": "relaxed structure and formation energy", "method": {"name": "r²SCAN", "program": "our DFT code", "known_error": "On magnetic metals in our tests, it missed measured formation enthalpies by 0.08 eV per atom and volumes by 2% on average. Its competing phases and elements may have used any of our builds. Put on one zero, their energies agreed within 0.13 meV per atom in nine of ten, but about one magnetic run in fifty ended in another state."}, "notes": ["A learned potential took the relaxation's first steps, and DFT finished it. No distortion of lower symmetry was looked for, except any that an order of spins or orbitals brings, so the crystal may be unstable against one.", "The values with spin–orbit coupling rest on a further run, with no atom moved and the spins started along c. All the others leave it out. In our tests on six compounds, our DFT code and VASP differed by 0.01 eV per atom on average in the coupling's effect on the formation energy.", "The hull is built from a list of measured and predicted phases of these elements, in the same method. Most of those were relaxed by a learned potential and then loosely by DFT, which in a few left the potential's cell as it was.", "In our tests the cohesive energies of 22 transition metals missed by 0.4 eV per atom on average, and a compound carries its elements' errors in proportion.", "The states at the Fermi level are averaged over about 0.1 eV.", "Our list of phases has no other structure of this formula, so none was compared.", "r²SCAN puts the magnetic metals Cr, Fe and Co too low in energy beside many of their compounds, so one that has been made can seem unstable, most of all where that element is among its competing phases. In our tests, the formation energies of CoSb, Co₂P, Zr₂Co, HfCo₂, FeGe, FeSi and Cr₃Si lay about 0.1 to 0.2 eV per atom above measured ones, but those of Pt's alloys with Cr or Fe (CrPt₃, FePt, FePt₃ and Fe₃Pt) lay about as far below.", "r²SCAN can give a metal moments that are too large, or that the real one lacks, and can choose the wrong order."], "structure": {"cell": {"a": 4.935, "c": 3.685}, "sites": [["Y", "2e", 0, 0.5, 0.5], ["Fe", "1a", 0, 0, 0], ["Pt", "1c", 0.5, 0.5, 0], ["C", "1b", 0, 0, 0.5]], "relaxed_in": "r²SCAN", "before_relaxation": {"source": "a calculated one from the Alexandria database", "space_group": "P4/mmm", "cell": {"a": 4.954, "c": 3.641}, "sites": [["Y", "2e", 0, 0.5, 0.5], ["Fe", "1a", 0, 0, 0], ["Pt", "1c", 0.5, 0.5, 0], ["C", "1b", 0, 0, 0.5]]}}, "values": {"formation_energy_eV_per_atom": -0.664, "energy_above_hull_meV_per_atom": 62, "cohesive_energy_eV_per_atom": 5.9, "band_gap_eV": 0.0, "states_at_fermi_level_per_eV_per_atom": 0.5, "unenhanced_sommerfeld_coefficient_mJ_per_K2_per_mol_of_atoms": 1.18, "density_g_per_cm3": 8.15, "volume_Å3_per_atom": 17.95, "magnetic_order": "antiferromagnetic", "kind_of_order_is_decided_in_this_method": true, "net_moment_μB_per_formula_unit": 0.0, "formation_energy_with_spin_orbit_eV_per_atom": -0.647, "band_gap_with_spin_orbit_eV": 0.0, "states_at_fermi_level_with_spin_orbit_per_eV_per_atom": 0.46, "dimensions_of_bonding": 3, "is_polar": false, "nearest_neighbours_Å": {"Fe–C": 1.84, "Y–C": 2.47, "Y–Pt": 3.08}, "neighbours": {"Y": "2 C at 2.47 Å (180° apart), 4 Fe at 3.08 Å, 4 Pt at 3.08 Å and 6 Y (4 at 3.49 and 2 at 3.69 Å)", "Fe": "2 C at 1.84 Å (180° apart), 8 Y at 3.08 Å and 4 Pt at 3.49 Å", "Pt": "8 Y at 3.08 Å and 4 Fe at 3.49 Å", "C": "2 Fe at 1.84 Å (180° apart) and 4 Y at 2.47 Å [CFe₂Y₄ octahedron]"}, "shortest_distances_of_other_pairs_Å": {"Fe–Fe": 3.69, "Pt–Pt": 3.69}, "lowest_mixture_of_other_formulas": [{"formula": "YPt", "space_group": "Pnma", "share_of_atoms": 0.4, "formation_energy_eV_per_atom": -1.351, "structure_is_from": "the Materials Project"}, {"formula": "Y12Fe5C15", "space_group": "P-62m", "share_of_atoms": 0.356, "formation_energy_eV_per_atom": -0.403, "structure_is_from": "Alexandria"}, {"formula": "Fe", "share_of_atoms": 0.144}, {"formula": "Y2C", "space_group": "R-3m", "share_of_atoms": 0.1, "formation_energy_eV_per_atom": -0.418, "structure_is_from": "the Materials Project"}], "energy_above_that_mixture_meV_per_atom": 62}, "notes_on_the_results": {"notes": ["The formation energy is relative to hcp Y (ferromagnetic in r²SCAN, unlike the real metal; the moments lower that metal by about 40 meV per Y atom), ferromagnetic bcc Fe, fcc Pt and graphite."]}, "run_times": {"relaxation_and_ground_state": ["The learned potential PET-OMat, first guess at the structure, which DFT may not use (5 atoms): 10 s on 4 vCPUs (AMD EPYC).", "Our DFT code, r²SCAN single point, 21 runs: from 6 s (5 atoms, 350 k-points, light settings) to 21 s (5 atoms, 980 k-points, spin-polarised) on 4 vCPUs (AMD EPYC), summing to 4.6 min.", "Our DFT code, r²SCAN single point, 2 runs (spin-polarised): 11 s (10 atoms, 490 k-points) and 18 s (20 atoms, 128 k-points, light settings) on 16 vCPUs (AMD EPYC).", "Our DFT code, r²SCAN relaxation, 3 runs (5 atoms, spin-polarised): from 19 s (432 k-points, 5 steps) to 23 s (350 k-points, 7 steps) on 4 vCPUs (AMD EPYC), summing to 62 s.", "Our DFT code, r²SCAN relaxation, 2 runs (spin-polarised): 15 s (10 atoms, 216 k-points, 6 steps) and 15 s (5 atoms, 980 k-points, 4 steps) on 16 vCPUs (AMD EPYC).", "Our DFT code, r²SCAN single point with band energies (10 atoms, 490 k-points, bands at 144 k-points, spin-polarised): 20 s on 16 vCPUs (AMD EPYC).", "Our DFT code, r²SCAN single point with density of states (10 atoms, 108 k-points, 864-point k-mesh for the density of states, spin-polarised): 14 s on 16 vCPUs (AMD EPYC).", "Our DFT code, r²SCAN+SOC single point with density of states (10 atoms, 108 k-points, 864-point k-mesh for the density of states): 27 s on 16 vCPUs (AMD EPYC).", "Together these used 55 vCPU-minutes."]}}